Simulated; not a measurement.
{"property": "core-level binding energies and their shifts (XPS)", "molecule": "Me2O", "molecule_name": "dimethyl ether", "structure_from": "One conformer of a single free molecule, which r²SCAN+rVV10 in our DFT code relaxed from the learned potential OrbMol's. Some such vapours are largely dimers, and some of these compounds may never have been made.", "definition": "A binding energy is the energy that takes one electron out of that atom's core shell, with the other electrons relaxed and the nuclei held, as in the main line of an X-ray photoelectron spectrum (XPS). It counts from the vacuum level. A shift is this line less the other, so that a positive one is a higher binding energy. Its initial-state part is the change in the depth of the shell's Kohn–Sham level without a hole, and its final-state part is the rest, which is negative where the hole is better screened. Satellites, multiplets and vibrations are left out.", "method": "Plane-wave PAW DFT in VASP 6.6.1, in r²SCAN, HSE06, RPBE and PBEsol, all on that one structure, with a cutoff of 450 eV, real-space projectors, Gaussian smearing of 0.05 eV and a cube 15 Å wide, with the Coulomb kernel cut off. The PAW files are C, O and H. Each energy is the difference of two self-consistent total energies, with and without the hole (ΔSCF). The hole is spherical and has no spin, and the rest of the core is frozen. The runs have no spin. The electron leaves the molecule. With a hole the bands' fillings are held, with few or no empty bands, so VASP's warnings of too few bands and of their order are expected. The energy is minimised until a step gains under 3 meV, or for at most 40 steps (twice, if those still gain over 30), in PBEsol from the ground state's orbitals, and then in each other functional from the last one's. That aims at the state which grows out of the ground state, though where the hole pulls an empty level down, electrons can drift into it. Charges are Bader's, from critic2, and count the hole's own. They're only a rough guide to a shift, since a hole makes its atom's basin swell, and the border between two atoms of one element moves easily.", "scale": "The calculation gives only differences, so each functional is made to match one measured line of each element, which no shift depends on: C 1s at 290.84 eV in CH4 gas (as given by Wang and Chong, 2025); O 1s at 539.9 eV in H2O gas (as given by Ozaki et al., 2016).", "known_errors": "Our lab check was on free molecules. r²SCAN missed 90 measured shifts between two gases or two atoms of one by 0.14 eV on average, or 7% of their mean size (HSE06 by 0.16 eV, RPBE by 0.21 eV and PBEsol by 0.17 eV), and by 0.8 at most, and had the right sign in 86 of the 86 of 0.2 eV or more. That met our own marks. On the molecules by which we chose the PAW files, r²SCAN's shifts differed on average from those of all-electron PySCF, whose whole core relaxes, by 0.05 eV for C (1%; 10 molecules; 0.03 eV in the final-state part alone) and 0.03 eV for O (2%; 8 molecules; 0.05 eV in the final-state part alone). A line also depends on its structure: bonds 0.02 Å shorter moved one molecule's Hf 4f by 0.22 eV.", "second_code": "PySCF repeated the shifts on the same structures, also with a spherical hole that has no spin, but always in the line's own shell, and with the whole core relaxed. Its r²SCAN has all electrons, scalar relativity (X2C), and Dyall's triple-zeta basis, with its core functions on the hole's atom. That missed 84 of our check's measured shifts by 0.14 eV on average, or 7%, where VASP's r²SCAN missed them by 0.13. Its CCSD(T) correlates the valence of a Hartree–Fock state, in which our own script holds the hole as a fixed potential. It has no relativity, and def2-TZVP, which is uncontracted on the hole's atom. That missed 59 of our check's measured shifts by 0.07 eV on average, or 3%, where VASP's r²SCAN missed them by 0.10.", "lines": [{"line": "C 1s", "atom": "C1", "which_is": "C bonded to 3 H and O", "atoms_like_it_with_itself": 2, "bond_lengths_ang": {"H": [1.09, 1.1, 1.1], "O": [1.41]}, "binding_energy_eV": {"r²SCAN": 292.24, "HSE06": 292.26, "RPBE": 292.17, "PBEsol": 292.22}, "shifts": [{"from": "free CH4's C bonded to 4 H", "eV": {"r²SCAN": 1.4, "HSE06": 1.42, "RPBE": 1.33, "PBEsol": 1.38}, "initial-state_part_in_r²SCAN_eV": 1.67, "final-state_part_in_r²SCAN_eV": -0.27}], "that_shift_in_PySCF": {"eV": {"r²SCAN": 1.38, "CCSD(T)": 1.42}}, "in_r²SCAN": {"bader_charge_without_and_with_the_hole_e": [0.57, -0.56]}}, {"line": "O 1s", "atom": "O2", "which_is": "O bonded to 2 C", "atoms_like_it_with_itself": 1, "bond_lengths_ang": {"C": [1.41, 1.41]}, "binding_energy_eV": {"r²SCAN": 538.63, "HSE06": 538.62, "RPBE": 538.61, "PBEsol": 538.78}, "shifts": [{"from": "free H2O's O bonded to 2 H", "eV": {"r²SCAN": -1.27, "HSE06": -1.28, "RPBE": -1.29, "PBEsol": -1.12}, "initial-state_part_in_r²SCAN_eV": 0.01, "final-state_part_in_r²SCAN_eV": -1.28}], "that_shift_in_PySCF": {"eV": {"r²SCAN": -1.26, "CCSD(T)": -1.25}}, "in_r²SCAN": {"bader_charge_without_and_with_the_hole_e": [-1.14, -0.63]}}], "agreement_of_the_functionals": {"shifts_whose_sign_they_agree_on": 2, "shifts_whose_sign_they_disagree_on": 0, "their_mean_span": "0.13 eV, or 10% of the shifts' mean size"}, "structure": {"about": "In Å. The atoms with lines are numbered.", "atoms": ["C1 0.00 0.00 0.00", "O2 1.18 -0.75 -0.18", "C 2.31 -0.05 0.28", "H 2.45 0.89 -0.27", "H 3.18 -0.69 0.11", "H 2.23 0.18 1.35", "H -0.17 0.23 1.06", "H -0.83 -0.60 -0.37", "H 0.04 0.95 -0.56"]}, "run_times": ["a molecule's ground state and core hole in PySCF, in r²SCAN, 2 runs (9 atoms): 26 to 50 s each on 16 vCPUs (AMD EPYC, Intel Xeon).", "a molecule's ground state and core hole in PySCF, in CCSD(T), 2 runs (9 atoms): 50 to 91 s each on 16 vCPUs (AMD EPYC)."]}